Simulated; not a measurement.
{"material": "amorphous Ge₄₅S₅₅", "nominal_atomic_percent": {"Ge": 45.0, "S": 55.0}, "how_its_cells_were_made": "A learned potential (a NEP) cooled 6 melts of about 100 atoms (starting temperature 1200 K) at 0.7 K/ps, under 0.3 GPa, and another, PET-MAD, annealed them. VASP, in r²SCAN+rVV10 without spin, then relaxed each glass's atoms and volume at 0 K. The melts were cooled under a load, which was chosen to bring six trial glasses near their measured densities. So fast a quench leaves more disorder than a real glass has, and the composition may really crystallise or unmix.", "cell": "Number 6 of 6. One cell's values scatter about the glass's.", "atoms_in_the_cell": {"Ge": 45, "S": 55}, "structure": {"method": "A learned potential's quench, last relaxed in r²SCAN+rVV10 by our DFT code.", "cubic_cell_side_angstrom": 13.377, "positions_angstrom": {"Ge": [[10.38, 9.08, 6.25], [4.23, 0.15, 5.75], [5.22, 6.74, 12.47], [12.74, 4.75, 9.89], [4.21, 7.23, 1.9], [8.91, 13.3, 10.8], [12.56, 2.58, 1.43], [12.47, 0.22, 11.81], [1.81, 6.3, 4.97], [12.61, 3.89, 12.61], [1.82, 0.76, 10.52], [2.05, 6.27, 11.78], [1.57, 8.65, 5.85], [9.35, 6.29, 11.72], [9.28, 3.52, 9.3], [3.85, 1.3, 9.14], [9.84, 9.88, 1.19], [6.66, 10.89, 12.51], [7.27, 7.3, 0.99], [13.13, 3.27, 5.04], [10.74, 13.14, 3.57], [9.16, 1.38, 12.89], [10.47, 3.16, 5.51], [12.04, 7.44, 12.59], [1.74, 1.23, 3.63], [4.64, 12.46, 12.99], [0.99, 7.38, 1.76], [2.06, 11.63, 10.5], [8.94, 5.81, 3.67], [6.62, 2.99, 1.37], [8.34, 6.31, 6.96], [3.51, 10.11, 6.53], [3.77, 11.11, 8.8], [9.42, 1.12, 1.98], [12.59, 0.14, 1.91], [7.07, 12.42, 7.92], [4.46, 1.75, 12.25], [13.05, 9.93, 8.32], [5.69, 8.19, 8.09], [10.05, 10.73, 3.6], [6.32, 11.11, 2.87], [12.1, 0.66, 8.12], [4.5, 4.94, 9.44], [5.67, 4.68, 4.89], [0.5, 10.74, 4.77]], "S": [[11.13, 2.89, 7.87], [4.93, 3.07, 8.28], [5.21, 9.61, 9.72], [8.01, 0.95, 9.06], [7.14, 6.68, 5.08], [1.61, 5.57, 0.49], [10.81, 9.9, 8.26], [6.0, 8.59, 2.51], [7.87, 11.33, 1.05], [0.34, 1.04, 5.31], [5.21, 12.81, 9.48], [7.76, 3.15, 12.82], [0.34, 1.91, 9.35], [0.89, 3.26, 2.88], [1.25, 4.54, 6.27], [10.53, 3.13, 2.34], [7.33, 1.36, 2.71], [11.03, 12.77, 10.16], [3.86, 1.64, 4.1], [0.07, 6.95, 10.87], [4.53, 12.04, 1.81], [11.15, 5.55, 0.05], [0.13, 10.48, 10.46], [4.31, 6.43, 7.75], [13.01, 8.77, 0.67], [7.86, 7.83, 8.5], [10.25, 0.82, 5.46], [8.68, 10.18, 5.35], [5.53, 9.23, 6.16], [3.41, 7.9, 11.47], [2.8, 11.16, 12.53], [0.04, 6.37, 3.49], [0.51, 7.96, 7.73], [0.44, 11.5, 7.0], [10.35, 8.44, 11.68], [11.79, 9.46, 4.52], [6.35, 0.47, 6.13], [10.4, 6.81, 6.22], [4.49, 2.91, 0.89], [6.19, 5.43, 10.71], [9.34, 7.67, 2.06], [6.89, 8.61, 12.36], [2.57, 4.48, 10.54], [2.76, 0.42, 7.37], [2.15, 1.56, 12.56], [7.97, 4.22, 7.41], [11.66, 12.33, 0.25], [2.54, 8.79, 2.38], [8.25, 11.19, 10.92], [11.03, 2.26, 11.87], [6.77, 4.87, 2.67], [3.52, 11.58, 4.83], [1.38, 13.01, 2.14], [3.7, 5.71, 3.83], [10.54, 5.61, 9.75]]}}, "density": {"method": "The volume that VASP's r²SCAN+rVV10 gave after the learned potential's quench.", "known_error": "It was about 4% under the measured density in 32 chalcogenide glasses and films.", "g_per_cm3": 3.49}, "thermal_conductivity": {"method": "Calculated by the harmonic theory of Allen and Feldman, in r²SCAN+rVV10 without spin, by our plane-wave PAW DFT code. That relaxed the cell's atoms again at its volume, to 0.003 eV/Å, and found its force constants by perturbation theory, at 300 eV and Γ. They were interpolated to 4×4×4 wavevectors, with the long-ranged forces of the Born charges. A mode's diffusivity sums its couplings to the others by the heat flux, and we gave that sum's delta function a Gaussian's standard deviation of 0.56 meV, which is four spacings of the lower half of the modes. The modes have Bose–Einstein statistics, and the structure is frozen at every temperature. Anharmonicity, the long free paths of sound waves, any electrons' heat and a film's interfaces are left out.", "known_error": "It usually reads low, and it failed its check on changes. For about 35 chalcogenide glasses and films at room temperature, it gave a median of about 0.75 of the measured value, and 0.6 to 1.15 for eight in ten. Most bulk selenides read about 0.7, as did Ge₂Sb₂Te₅, the best-measured film, while one laboratory's films and two Te-rich glasses mostly read high. It followed the changes among bulk Ge–Ga–Se glasses, but among like tellurides it did worse than assuming none. Other temperatures are unchecked, and many such glasses soften or crystallise below 600 K.", "at_300_k_w_per_m_k": 0.252, "along_x_y_and_z_at_300_k_w_per_m_k": [0.256, 0.246, 0.254], "by_temperature_w_per_m_k": {"100 K": 0.203, "150 K": 0.228, "200 K": 0.24, "250 K": 0.248, "300 K": 0.252, "400 K": 0.257, "500 K": 0.259, "600 K": 0.26}}, "dielectric_response": {"method": "Perturbation theory in r²SCAN+rVV10 by our DFT code, on one shifted k-point, with the ions' part from the harmonic modes at Γ. One soft mode can dominate that part in a cell.", "known_error": "These weren't checked against measurements, and defect levels in a quenched cell's gap can inflate them. In 99 chalcogenide cells the electronic constant was a median 6% above that of a method in VASP, and the static one 9%. In this cell, the program warned that the k-points may be too few for this response.", "electronic_dielectric_constant": 7.92, "static_dielectric_constant": 14.0, "mean_born_charges_e": {"Ge": 2.28, "S": -1.86}}, "run_times": ["r²SCAN+rVV10 relaxation, perturbation theory with a field and Allen–Feldman sums in our DFT code (100 atoms): 643 s on 16 vCPUs (AMD EPYC)."]}